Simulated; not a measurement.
{"formula": "PbTi3O7", "space_group": "P2_1/m", "property": "point defect", "of": {"defect": "Cl on O's site", "site": ["O", "2e", 0.8324, 0.25, 0.9443]}, "method": {"name": "r²SCAN supercell at one k-point, searched from several starting structures in PBEsol, relaxed in VASP, given its energies by single points in our DFT code, corrected for its size, and set against HSE06's band edges", "program": "VASP 6.6.1 for the supercells' structures, with our DFT code for their energies, our DFT code for the band edges and the permittivity, and pydefect 0.10.1 for the correction", "known_error": "Twenty donors' levels were 0.15 eV from measured ones on average, but the seven deeper than 0.1 eV were 0.4 off and the worst 1.4; formation energies were 0.5 eV off for Schottky and Frenkel pairs, nearly all in halides, and a like calculation of neutral oxygen vacancies was 0.8 eV off. All those tests but the oxygen vacancies' had VASP's energies for the supercells, and not our DFT code's. The cells weren't relaxed again in our DFT code, which would usually change the energies only slightly."}, "notes": ["Only the nearest neighbours are listed, so longer bonds may be left out. In such a compound of Pb and Ti, HSE06's gap may be too wide as well as too narrow, and the levels' depths err with it. The edges' error also passes into the formation energies of charged states, and of those with a shallow or localised carrier.", "The remaining notes are on the crystal's structure and ground state.", "The gap in r²SCAN is typically 20 to 30% too narrow, by our tests."], "caution": "Some of these results are doubtful; see the notes after them.", "structure": {"cell": {"a": 6.608, "b": 3.805, "c": 10.756, "beta": 98.2}, "sites": [["Pb", "2e", 0.0043, 0.25, 0.1503], ["Ti", "2e", 0.2537, 0.25, 0.6553], ["Ti", "2e", 0.5516, 0.25, 0.8986], ["Ti", "2e", 0.6942, 0.25, 0.5653], ["O", "2e", 0.2505, 0.25, 0.8237], ["O", "2e", 0.3556, 0.25, 0.4788], ["O", "2e", 0.4739, 0.25, 0.0732], ["O", "2e", 0.566, 0.25, 0.7143], ["O", "2e", 0.7444, 0.25, 0.383], ["O", "2e", 0.8324, 0.25, 0.9443], ["O", "2e", 0.9552, 0.25, 0.6291]], "relaxed_in": "r²SCAN", "starting_structure": "a calculated one from the Materials Project"}, "values": {"host_band_gap_eV": 3.31, "stable_charges": [1], "further_charges_may_be_stable": true, "transition_levels": [], "formation_energy_with_fermi_level_at_valence_band_top_eV": {"+1": -0.59}, "formation_energy_with_fermi_level_in_mid_gap_eV": 1.06, "growth_for_these_energies": {"favours_the_defect": "most", "chemical_potentials_from_elements_at_0_K_eV": {"Cl": -2.1, "O": -2.83}, "in_equilibrium_with": ["elemental Pb", "solid TiO₂ from the Materials Project", "solid PbCl₂ from the Materials Project"]}}, "ground_state": {"method": "r²SCAN", "program": "our DFT code", "energy_above_hull_meV_per_atom": 0, "magnetic_order": "none"}, "notes_on_the_results": {"notes": ["Charges from +1 to −1 were calculated, in a supercell of 88 atoms whose images lie 10.1 Å apart. There, at one mean-value k-point, away from Γ, VASP relaxed nine defect structures with PBEsol, and then, with r²SCAN, the best at each charge that the defect held. A relaxation stops, often at its first step in the second functional, once it is predicted to gain under 4 meV more in the first or 8 meV in the second, and that gain is counted. One that runs out of steps may have up to 50 meV left. The size correction (after Kumagai and Oba) uses a static permittivity of 32 to 65 by axis. Of three sites it is on the one that is lowest at a charge of +1, by 0.50 and 1.57 eV in PBEsol. Its other charges were started only there, and on another site its levels may differ. Of the seven sites that O has, only three were calculated.", "Aligned by the mean electrostatic potential, HSE06's valence-band top lies 0.42 eV below r²SCAN's, and its conduction-band bottom 0.55 eV above r²SCAN's, whose gap is 2.35 eV with the supercell's settings. These values leave out spin–orbit coupling, which hardly changes the ground state's gap. Unless it is said below, a deep level stays put while those edges move, so its depth changes by that edge's shift.", "The formation energies and levels are from single points in our DFT code with r²SCAN, at the same k-point, on the structures that VASP relaxed: the perfect cell's and the defect's at a charge of +1, and also as the trapped electron distorts it. The elements' energies are our DFT code's too, as the chemical potentials are. The structures, the spins, the orbitals that decide which states count and the relaxation that follows a capture are VASP's. So are r²SCAN's own gap and band edges above, and the energy by which the perfect crystal traps a carrier, which therefore compares only roughly with the energies here.", "It isn't known whether the defect can turn negative.", "At a charge of +1, it has 1 Ti at 2.38 Å, 3 Pb at 2.65 to 2.72 Å and 2 O at 2.88 Å, where O had 1 Ti at 1.85 Å, 3 Pb at 2.34 to 2.48 Å and 2 O at 2.76 Å. At a charge of 0 the defect has the localised electron. 55% of its orbital is on one Ti, with 14% in all on two more Ti nearby. The first Ti's 5 bonds to O, of 1.83 to 1.99 Å, lengthen by between 0.00 and 0.09 Å, and its bond to Cl, of 2.38 Å, lengthens by 0.01 Å.", "The following capture's numbers are only for information, and aren't settled, since the energy of one of its two charges isn't. At a charge of 0 the defect can capture a hole from the valence-band top, which frees 3.07 eV. The atoms then move, by 1.4 amu^½ Å in mass-weighted distance, and give 0.61 eV to phonons, so the emission peaks at 2.46 eV. Of that relaxation, 0.25 eV is the correction for the cell's size, mostly for the ions' polarisation beyond it. The motion and its forces are only those within the cell. By the forces that set off that motion, the phonons' mean energy is 81 meV, and so the Huang–Rhys factor is 7.5. That makes the band 0.52 eV wide at half its height in the cold, and 0.55 eV at 300 K. The two states' parabolas cross 2.5 eV up, which is the classical barrier to capture without light. Any error in HSE06's gap passes into these energies.", "At a charge of −1 the extra electrons spread widely from each of the search's usual starting structures that settled in PBEsol, whose conduction band lies too low. So three distorted starting structures were relaxed again at a k-point where that band lies 0.09 eV higher. None gave a settled structure with those electrons localised in the gap. A DX centre isn't ruled out.", "An electron traps itself beside it by 0.25 eV, and in the perfect crystal by perhaps 0.26 eV, both by VASP, so the defect hardly binds it, and the energy and levels at a charge of 0 aren't counted.", "These numbers aren't settled, and are only for information. With the Fermi level at the valence-band top, the formation energy came out at 2.47 eV at a charge of 0. A localised carrier's energy is from an orbital of the distorted cell without it, and moves with its band edge from r²SCAN to HSE06. Counted from the valence-band top, the runs put the level (+1/0) at 3.07 eV.", "Cl₂ and O₂ are taken as no richer than at 1000 K and 1 bar, and all else is at 0 K. With the Fermi level less than 0.59 eV above the valence-band top its energy is below zero, so it would form until it had pushed the Fermi level back."]}, "run_times": {"this_property": ["Our DFT code, r²SCAN single point, 4 runs: from 9 s (22 atoms, 36 k-points) to 53 s (88 atoms, 1 k-point, charged cell) on 4 vCPUs, summing to 2.6 min.", "Our DFT code, HSE06 single point with band energies (22 atoms, 36 k-points, bands at 5 k-points): 2.2 min on 16 vCPUs (AMD EPYC).", "Our DFT code, r²SCAN single point with band energies, 2 runs (22 atoms, 80 k-points): 13 s (bands at 4 k-points) and 28 s (bands at 14 k-points) on 4 vCPUs.", "Our DFT code, r²SCAN DFPT Γ-point phonons, permittivity and Born charges with their ground state (22 atoms, 60 k-points, further k-points of its own for the field's response): 64 s on 16 vCPUs (AMD EPYC).", "pydefect, finite-size charge corrections, 12 runs: 2 to 6 s each on 4 vCPUs, summing to 33 s.", "Its runs, timed or not, include those on the perfect crystal, and any on an element, but not those behind its hull of competing phases."]}}